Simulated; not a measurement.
{"formula": "Y4Pd2Zn5", "space_group": "P2/m", "property": "optical response and colour of a metal", "method": {"name": "r²SCAN", "program": "dft", "known_error": "In our tests on 21 metals, its reflectance near 633 nm missed the measured one by 4 percentage points in the median, but by 19 to 28 in copper, TiN and AuAl₂, and in an earlier test by 38 in VN."}, "notes": ["The spectrum is that of independent particles, without local fields or spin–orbit coupling. The free electrons' damping isn't calculated, but taken as 0.1 eV. The transitions between bands are smeared by 0.1 eV, and their lifetimes, which would smooth peaks and dips, are left out.", "A reflectance is a flat surface's at normal incidence, and the colour is that of its mirror reflection in daylight. They and ε are means over polarisations. The film is free-standing and has that mean ε, and the sunlight is AM1.5G. The sphere is far smaller than the wavelength, and a value for a range is a mean over photon energy.", "The lowest plasmon is taken as the first energy at which ε₁ rises through zero with an ε₂ under 2, or under 5 if that zero is sharp. The strongest peak of energy loss can lie far higher. Over 8 eV ε₁ often grazes zero, so the plasmon can be many eV wide, and another zero could have counted. Its energy hasn't been tested against measurement."], "structure": {"cell": {"a": 7.064, "b": 3.617, "c": 9.079, "beta": 93.5}, "sites": [["Y", "2m", 0.2444, 0, 0.5577], ["Y", "2m", 0.3226, 0, 0.1274], ["Pd", "2n", 0.4335, 0.5, 0.3542], ["Zn", "1b", 0, 0.5, 0], ["Zn", "2n", 0.0537, 0.5, 0.295], ["Zn", "2n", 0.293, 0.5, 0.8418]], "relaxed_in": "r²SCAN", "starting_structure": "a guess, made by putting other elements into a known structure and scaling its cell"}, "values": {"unscreened_plasma_energy_of_free_electrons_eV": 3.74, "least_unscreened_plasma_energy_over_polarisations_eV": 3.19, "polarisation_of_plasmon_and_onset": "in the direction in which the crystal conducts best", "lowest_plasmon_eV": 12.58, "interband_onset_eV": null, "reflectance_percent": {"450 nm": 52, "550 nm": 59, "633 nm": 62, "650 nm": 63}, "permittivity_at_633_nm": {"ε1": -8.3, "ε2": 14}, "interband_ε2": {"0.5 eV": 112, "0.75 eV": 59, "1 eV": 34, "1.25 eV": 25, "1.5 eV": 20, "2 eV": 13, "3 eV": 7.9, "5 eV": 6.2}, "plasmonic_quality_−ε1/ε2_at_633_nm": 0.61, "colour_CIELAB": {"L*": 81, "a*": 0, "b*": 7, "C*": 7}, "sunlight_absorbed_by_an_opaque_piece_percent": 34, "daylight_through_a_10_nm_film_percent": 34, "width_of_hyperbolic_range_eV": 0.0, "absorption_of_a_small_sphere_in_water_um2_per_um3": {"400 to 700 nm": 25, "700 to 1350 nm": 5.0}, "mean_interband_ε2_from_800_to_2500_nm": 44}, "ground_state": {"method": "r²SCAN", "program": "dft", "energy_above_hull_meV_per_atom": 128, "magnetic_order": "none"}, "notes_on_the_results": {"notes": ["The free electrons' plasma energy is 3.74 eV (4.5 along b, 3.5 at 36° from c and 3.2 at 33° from a). The plasmon is given for light polarised in the direction in which the crystal conducts best. That polarisation's ε₁ first rises through zero at 3.77 eV, but with an ε₂ of 7.0 that is too damped to count as a plasmon. The lowest zero that is sharp, or has little loss, is the plasmon at 12.58 eV.", "For light polarised in the direction in which the crystal conducts best, the ε₂ of the transitions between bands is already over 1 at 0.3 eV, the lowest energy that is looked at, so no onset is given. A clear window, in which it stays under 1 just above the plasmon, is looked for only where the plasmon lies under 5 eV.", "At 633 nm, by axis, ε is −12 + 14i at 33° from a, −8.6 + 14i at 37° from c and −4.7 + 12i along b. Depending on the polarisation, the reflectance runs from 55 to 68%, a contrast of 13 points.", "The absorption of a small sphere of it in water has no strong, clear peak between 0.5 and 5 eV, but rises to 80 μm² per μm³ by 5 eV. The sphere's plasmon needs ε₁ near −3.5 and a small ε₂.", "From 3.77 eV to 4.00 eV, ε₁ is negative for one polarisation and positive for another. But to count as hyperbolic it has to be larger in size than ε₂ in both, and no such range is 0.05 eV wide. Within that stretch it comes nearest at 3.88 eV, where ε is −0.88 + 6.9i at 41° from c and 0.30 + 7.6i along b."]}, "run_times": {"this_property": ["r²SCAN single point with independent-particle optics (11 atoms, 240 k-points, 120-point k-mesh for the optics, 169 bands, k·p interpolation between the k-points): 60 s on 16 vCPUs (Intel Xeon)."]}}